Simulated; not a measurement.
{"formula": "InSb3", "space_group": "P4/nmm", "property": "Mössbauer parameters", "of": {"nucleus": "121Sb"}, "method": {"name": "r²SCAN+rVV10", "program": "dft", "known_error": "In our tests its isomer shifts missed 16 measured ones by 0.5 mm/s on average, and its quadrupole couplings missed 83 measured ones of various elements, three of them Sb's, by 10% in the median."}, "notes": ["The parameters are for atoms at rest. Velocities are for the γ ray of 37.13 keV. The coupling is eQVzz, for the ground level's tabulated quadrupole moment Q of −543 mb (Stone, IAEA, INDC(NDS)-0833, 2021). A site's number counts its element's sites in the structure's order.", "The isomer shift is against InSb, from the density at the nucleus by a straight line that is fitted to the measured shifts of 16 sites. In our tests that line put InSb itself at +0.47 mm/s, and not at zero. How well it ranks similar crystals hasn't been tested.", "Spin–orbit coupling is left out, which can move the gradients at and beside In and Sb. In our tests it moved some heavy elements' by next to nothing, and Bi's in Bi₂Se₃ by over half."], "structure": {"origin_choice": 2, "cell": {"a": 6.008, "c": 6.507}, "sites": [["In", "2c", 0.25, 0.25, 0.212], ["Sb", "2c", 0.25, 0.25, 0.7622], ["Sb", "4f", 0.75, 0.25, 0.2829]], "relaxed_in": "r²SCAN+rVV10", "starting_structure": "a calculated one from the Alexandria database"}, "values": {"sites": {"Sb1": {"isomer_shift_mm_per_s": -2.01, "quadrupole_coupling_mm_per_s": 10.93, "Vzz_1e21_V_per_m2": -24.9, "asymmetry": 0, "Vzz_axis": "along c (towards a neighbouring In)"}, "Sb2": {"isomer_shift_mm_per_s": -1.69, "quadrupole_coupling_mm_per_s": 7.01, "Vzz_1e21_V_per_m2": -16.0, "asymmetry": 0.4, "Vzz_axis": "at right angles to c (towards a neighbouring In)"}}, "mean_isomer_shift_mm_per_s": -1.8}, "ground_state": {"method": "r²SCAN+rVV10", "program": "dft", "energy_above_hull_meV_per_atom": 71, "magnetic_order": "none"}, "notes_on_the_results": {"notes": ["By Löwdin's projections, Sb1's valence shell holds 1.71 s and 3.25 p electrons, of which the p orbital along the axis of Vzz holds 1.25 electrons, and the two across it 1.00 each on average; Sb2's valence shell holds 1.67 s and 3.24 p electrons, of which the p orbital along the axis of Vzz holds 1.19 electrons, and the two across it 1.02 each on average. These counts move charge from anions to cations, so they compare only between sites with like neighbours, and to about 0.03 electron. In our tests such counts followed large changes of a gradient, but not always those of about 10%. In a few test crystals an s electron was worth about −19 mm/s of shift, and a p electron +1."]}, "run_times": {"this_property": ["r²SCAN+rVV10 single point with electric field gradients, 2 runs (8 atoms): 9 s (810 k-points) and 13 s (1,694 k-points) on 16 vCPUs (AMD EPYC).", "r²SCAN+rVV10 single point (8 atoms, 360 k-points): 24 s on 4 vCPUs (AMD EPYC).", "Together these used 7.5 vCPU-minutes."]}}